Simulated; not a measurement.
{"material": "amorphous BTmO₃ on GaN", "family": "amorphous insulators on GaN and silicon carbide", "design": {"channel": "GaN", "host": "B", "guest": "Tm", "share": 0.5, "nitrogen": 0}, "what": "band alignment of amorphous BTmO₃ on GaN(0001)", "method": "The line-up is the mean of 10 stacks in r²SCAN, and the insulator's edges are the median of 6 vibrating cells in dielectric-dependent PBE0. All were quenched with the learned potential PET-MAD. The channel's edges are HSE06's, with spin–orbit coupling. The code is our DFT code, but for the channel's lattice and spin–orbit shift and the permittivity, which are VASP's. The interfaces are abrupt, with no interlayer. A stack has a gap if r²SCAN gives it over 0.3 eV at its one k-point. The others are averaged in, and the barriers are unsound if they are the majority. The optical permittivity is from r²SCAN in VASP.", "check_against_measurements": {"summary": "Barriers for holes were compared with 18 photoemission values from three groups, mostly of simple oxides on GaN. A change of insulator within one group's values was 0.63 eV off, against 1.03 eV for predicting no change, but among the metal oxides alone it was hardly better than predicting no change. Barriers for electrons failed the same check (1.6 eV off, no better than no change), and oxynitrides, the interface's own dipole and the other properties are unchecked.", "properties": {"barrier for holes": {"bar": "missed, with an error in a change of 0.63 eV, where 0.5 was allowed and predicting no change gives 1.03", "least_change_taken_as_resolved": "0.65 eV"}}, "failed": {"barrier for electrons": "an error in a change of 1.63 eV, against a bar of 0.50 and 1.60 for predicting no change"}}, "known_limit": "Against 12 measured cases on GaN and SiC, ten of this method's conduction edges were within about 0.8 eV, as often high as low. MgO's was about 3 eV too low, and that of an oxide of Al and Ti 1.5 eV too high. So a change in the barrier for electrons between insulators was no better than predicting none. Where our DFT code holds a lanthanide's 4f shell in the core, it uses pslibrary's PAW files with an added f projector. That projector was set by agreement with VASP, so a repeat in VASP isn't wholly independent.", "caveats": ["The learned potential treated Tm as Lu. DFT has Tm with its 4f shell in the core, so the edges leave out any 4f levels.", "By our own rule, a cell is partly crystallised if its cations' strongest Bragg peak is over half a perfect crystal's. Glassy ones have 0.15 to 0.4 of it, and some lie between.", "The hybrid's gaps of these glasses can miss those of real films by about 2 eV either way. Silica's is 9.9 eV against a measured 8.9 (Afanas'ev and Stesmans, 2000), and MgO's barriers on GaN are 2.3 eV for holes and 0.1 for electrons, against a measured 1.2 and 2.8 (Supardan and colleagues, 2019)."], "percent_of_stacks_with_a_gap": 100.0, "channel_gap_ev": 3.154, "values": {"electron_barrier_ev": 3.102, "hole_barrier_ev": 1.196, "insulator_gap_ev": 7.452, "density_g_cm3": 6.22, "optical_permittivity": 3.06}, "standard_errors_of_sampling": {"electron_barrier_ev": 0.156, "hole_barrier_ev": 0.159, "insulator_gap_ev": 0.082, "density_g_cm3": 0.103, "optical_permittivity": 0.028}, "partly_crystallised_but_counted_with_the_rest": {"stacks": "0 of 10", "cells_of_the_glass": "0 of 6"}, "definitions": "The barrier for holes is the channel's valence edge less the insulator's, and that for electrons is the insulator's conduction edge less the channel's. By our own rule, the glass's valence edge passes over one filled level for every 20 anions, which in oxides usually puts it 0.2 to 0.7 eV under the highest, and with nitrogen can put it further. Its conduction edge passes over up to as many empty levels that are spread over fewer than ten atoms.", "run_times": ["r²SCAN and HSE06 on the channel's crystal in our DFT code (4 atoms): 11 s on 16 vCPUs (Intel Xeon).", "melt, quench and vibrations of the glass with PET-MAD, 6 runs (110 atoms): 1,447 to 2,064 s each on 4 vCPUs (AMD EPYC, Intel Xeon).", "r²SCAN relaxation of the glass in our DFT code, 6 runs (110 atoms): 179 to 534 s each on 16 vCPUs (AMD EPYC).", "levels of the glass in our DFT code, once with HSE06 and twice with dielectric-dependent PBE0, 6 runs (110 atoms): 210 to 608 s each on 16 vCPUs (AMD EPYC, Intel Xeon).", "melt and quench of the insulator on the channel with PET-MAD, 10 runs (297 atoms): 772 to 1,518 s each on 16 vCPUs (AMD EPYC, Intel Xeon).", "r²SCAN relaxation of the stack in our DFT code, 10 runs (387 atoms): 386 to 984 s each on 16 vCPUs (AMD EPYC, Intel Xeon)."]}